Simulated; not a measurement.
{"formula": "Pa2MoO6", "space_group": "I4/mmm", "property": "relaxed structure and formation energy", "method": {"name": "r²SCAN", "program": "dft", "known_error": "On compounds of Pa to Cm in our tests, with or without rVV10, it missed over 50 measured formation enthalpies by 0.07 to 0.08 eV per atom and 147 volumes by 2.2% on average. Its competing phases and elements may have used any of our builds. Put on one zero, their energies agreed within 0.13 meV per atom in nine of ten, but about one magnetic run in fifty ended in another state."}, "notes": ["A learned potential took the relaxation's first steps, and DFT finished it. No distortion of lower symmetry was looked for, except any that an order of spins or orbitals brings, so the crystal may be unstable against one.", "The values with spin–orbit coupling rest on a further run, with no atom moved. All the others leave it out. With Pa to Cm we haven't tested the coupling's effect on the formation energy against measurement, and it can differ much between functionals and between programs.", "The hull is built from a list of measured and predicted phases of these elements, in the same method. Most of those were relaxed by a learned potential and then loosely by DFT, which in a few left the potential's cell as it was.", "In our tests the cohesive energies of 22 transition metals missed by 0.4 eV per atom on average, and a compound carries its elements' errors in proportion.", "In our tests the cohesive energies of Th to Cm missed by up to 1 eV per atom.", "A label such as O1 counts that element's sites, in the structure's order.", "The formation energy is relative to tetragonal Pa, bcc Mo and O₂ molecules.", "Our list of phases has no other structure of this formula, so none was compared.", "Few compounds of Pa have been made, so a missing competing phase is likelier than usual.", "Protactinium has no stable isotope, so this crystal is radioactive.", "Its two gaps alone don't show whether spin–orbit coupling has inverted the bands.", "Where empty 5f levels set the gap, that in r²SCAN can be far narrower than a hybrid functional's, and we haven't tested it against measurement."], "caution": "Some of these results are doubtful; see the notes after them.", "structure": {"cell": {"a": 3.783, "c": 15.338}, "sites": [["Pa", "4e", 0, 0, 0.3435], ["Mo", "2a", 0, 0, 0], ["O", "4d", 0, 0.5, 0.25], ["O", "8g", 0, 0.5, 0.079]], "relaxed_in": "r²SCAN", "before_relaxation": {"source": "a calculated one from the Alexandria database", "space_group": "I4/mmm", "cell": {"a": 3.804, "c": 15.759}, "sites": [["Pa", "4e", 0, 0, 0.34], ["Mo", "2a", 0, 0, 0], ["O", "4d", 0, 0.5, 0.25], ["O", "8g", 0, 0.5, 0.0802]]}}, "values": {"formation_energy_eV_per_atom": -3.175, "energy_above_hull_meV_per_atom": 169, "cohesive_energy_eV_per_atom": 7.11, "band_gap_eV": 0.13, "gap_is_direct": false, "least_direct_gap_eV": 0.21, "density_g_per_cm3": 9.9, "volume_Å3_per_atom": 12.19, "magnetic_order": "none", "formation_energy_with_spin_orbit_eV_per_atom": -3.192, "band_gap_with_spin_orbit_eV": 0.16, "least_direct_gap_with_spin_orbit_eV": 0.25, "dimensions_of_bonding": 3, "is_polar": false, "nearest_neighbours_Å": {"Pa–O": 2.23, "Mo–O": 2.25}, "neighbours": {"Pa": "8 O (4 at 2.23 and 4 at 2.37 Å) [PaO₈ cube]", "Mo": "8 O at 2.25 Å [MoO₈ cube]", "O1": "4 Pa at 2.37 Å", "O2": "2 Pa at 2.23 Å and 2 Mo at 2.25 Å"}, "shortest_distances_of_other_pairs_Å": {"Pa–Mo": 3.59, "Pa–Pa": 3.78, "Mo–Mo": 3.78}, "lowest_mixture_of_other_formulas": [{"formula": "Pa2O5", "space_group": "R-3m", "share_of_atoms": 0.778, "formation_energy_eV_per_atom": -3.848, "structure_is_from": "our own calculations"}, {"formula": "MoO2", "space_group": "P2_1/c", "share_of_atoms": 0.167, "formation_energy_eV_per_atom": -2.11, "structure_is_from": "the Materials Project"}, {"formula": "Mo", "share_of_atoms": 0.056}], "energy_above_that_mixture_meV_per_atom": 169}, "notes_on_the_results": {"notes": ["With a gap as narrow as this crystal's, r²SCAN can put the wrong valley lowest, as it does in Ge.", "Through its 8 O, Pa shares edges with 8 Pa and 4 Mo. Through its 8 O, Mo shares edges with 8 Pa and 4 Mo.", "No lower state came from starting with parallel or opposed spins. The first, coarse run had moments, which died in the relaxation.", "The band gap is indirect, from the zone-boundary point k = (0.5, 0, 0.5) to a point near k = (0.28, 0.28, 0). The least direct gap lies at a point near k = (0.26, 0.26, 0). Here k is in the reciprocal axes of the conventional cell."]}, "run_times": {"relaxation_and_ground_state": ["The learned potential PET-MAD, first guess at the structure, which DFT may not use (9 atoms): 5 s on 4 vCPUs (AMD EPYC).", "r²SCAN single point, 10 runs: from 5 s (9 atoms, 243 k-points, light settings) to 15 s (18 atoms, 100 k-points, spin-polarised, light settings) on 4 vCPUs, summing to 96 s.", "r²SCAN single point (18 atoms, 100 k-points, spin-polarised, light settings): 13 s on 16 vCPUs (Intel Xeon).", "r²SCAN relaxation, 2 runs (9 atoms, 400 k-points, spin-polarised, 8 steps): 11 to 16 s each on 16 vCPUs (Intel Xeon).", "r²SCAN single point with band energies, 2 runs (9 atoms, 243 k-points): 11 s (bands at 129 k-points) and 11 s (bands at 15 k-points) on 4 vCPUs (Intel Xeon).", "r²SCAN+SOC single point with band energies (9 atoms, 100 k-points, bands at 12 k-points): 19 s on 4 vCPUs (Intel Xeon).", "r²SCAN+SOC single point with band energies (9 atoms, 100 k-points, with a search for the band edges over many further k-points): 4 s on 16 vCPUs (AMD EPYC).", "Together these used 21 vCPU-minutes."]}}